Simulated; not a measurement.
{"what": "Modifying a surface, as before an etch: added Cl, on a monolayer of MoS₂", "coverage": "12 Cl atoms in the cell, which is 8.6 per nm², or 3/4 for each (1×1) cell of the unreconstructed face", "series": "The coverage changes, through 2, 4, 8, 12 and 16 in the cell.", "method": "Plane-wave PAW DFT in our DFT code, with a smooth cutoff centred on 570 eV, a Γ-centred 3×3 mesh, a dipole correction, and Gaussian smearing of 0.02 eV, extrapolated to zero. Slabs and gases were relaxed in r²SCAN+rVV10. RPBE, rev-vdW-DF2 and HSE06 are single points on the r²SCAN+rVV10 structures and lattice, and of those only rev-vdW-DF2 has dispersion. The cell keeps the untreated lattice, so a modified layer can be strained. Energies have no zero-point, thermal or spin–orbit terms, and none is a barrier. Each slab's energy had a search for lower electronic states, spin-polarised ones included (a lighter one in HSE06). Each gas is the lowest of a few shapes, in each functional's own lowest spin, which needn't be the measured ground state.", "starting_surface": "Mo₁₆S₃₂, over 139.5 Å². The sheet has the bulk crystal's lattice, and its lowest plane of atoms is held.", "search": "Basin hopping with short anneals, on the learned potentials PET-MAD-XS and PET-MAD-S (1.6), which have no spin, tried 16,082 structures, with the added atoms on the surface, in its bonds and beneath it. From the lowest, 200 more were tried on another learned potential. In at least one round the lowest there didn't count, as part of its layer had come off or stood too high. The lowest structures at a neighbouring coverage (after a further search) and with other added elements were also tried here, first on a learned potential. The surface's own atoms could move, but none was added or lost. A structure didn't count if a molecule had come off, if two like added atoms had bonded, if one lay among the held atoms, or if it stood over 6 Å above the starting top. As that limit had refused lower structures here, a last search of 3,777 more, and then on the other potential, allowed 9 Å. DFT calculated 24 of them and relaxed 15, with PET-MAD-S choosing the optimiser's steps. DFT ranked them without spin, apart from the few that had a search for lower states, and then tried 8 of the others again with spin. The lowest in this cell needn't be the real surface's form, nor one that it can reach.", "known_errors": "This surface's values haven't been checked against measurements. On elemental metals, r²SCAN+rVV10 overbound 14 measured adatoms by a mean 12% of their bonds (0.41 eV), and RPBE erred by 5%. Against nine measured enthalpies of reactions among main-group gases, the bare electronic energies were off by a mean 2% (0.16 eV) in r²SCAN+rVV10, 8% in RPBE, 5% in rev-vdW-DF2 and 2% in HSE06. Against four of tungsten's fluorides, which also lack spin–orbit coupling, r²SCAN+rVV10 overbound by a mean 7% (0.9 eV). Removal energies haven't been checked against measurements, and aren't etch rates. They can jump by several eV between coverages, with how well the hole heals. Of about 1,600 whose remaining atoms another calculation also reached, a fifth were over 10% lower with the rest in its lowest known form. RPBE's removal energies can be far below the others'. In one test each on Si, TiN and HfO₂, relaxing the slabs in RPBE at its own volume raised them by 1, 5 and 19% (up to 0.65 eV), which closed under a fifth of that difference. A second search, twice as hard and from another seed, ended over 0.05 eV a cell above or below the first in 3 of 78 plain overlayers, and in 33 of 76 rebuilt layers. Those 33 differed by a median 3% of the mean reaction energy (0.04 eV), and four by over 10%. On the same structures and one k-point, VASP differed from our DFT code by a mean 0.7% in both 173 reaction energies (0.01 eV) and 100 removal energies (0.03 eV). Lower structures can still have been missed. A rebuilt layer's shift of levels depends on the structure that its search ended in, which all the methods share. In 76 such layers a second search moved it by a mean 22% (0.24 eV) in r²SCAN+rVV10, and by up to 2 eV, with a change of sign. It moved 78 plain overlayers' shifts by a mean 4%, and seven of those by 0.05 to 0.5 eV.", "lowest_structure_in_r²SCAN+rVV10": "Back bonds broken in the cell: 14. Added atoms that lie beneath a neighbour: 1. Atoms other than H, N, O, S and halogens that lie over 1.2 Å from the starting places that they best match: 2 Mo (up to 8.1 Å; 2 lifted by over 1.5 Å, and at most 6.1). New bonds among the surface's own atoms: 1 S–S. DFT also reached a lower structure, which doesn't count, as MoCl₄S had come off it. The lowest that doesn't count lies 0.21 eV a cell below this one (all of the first reaction's size).", "reaction_energies_eV (negative is downhill)": [{"reaction": "1/2 Cl₂(g) → Cl(surface)", "mean_from_the_starting_surface": {"r²SCAN+rVV10": 0.0, "RPBE": 0.32, "rev-vdW-DF2": 0.07, "HSE06": 0.34}, "methods_on_its_sign": "too near zero to tell", "mean_from_8_to_12_in_the_cell": {"r²SCAN+rVV10": -0.21, "RPBE": 0.06, "rev-vdW-DF2": -0.16, "HSE06": 0.22}}, {"reaction": "Cl(g) → Cl(surface)", "mean_from_the_starting_surface": {"r²SCAN+rVV10": -1.31, "RPBE": -0.97, "rev-vdW-DF2": -1.35, "HSE06": -0.96}, "methods_on_its_sign": "they agree"}, {"reaction": "HCl(g) → Cl(surface) + 1/2 H₂(g)", "mean_from_the_starting_surface": {"r²SCAN+rVV10": 0.96, "RPBE": 1.23, "rev-vdW-DF2": 0.93, "HSE06": 1.32}, "methods_on_its_sign": "they agree"}], "taking_off_an_atom": {"about": "The energy to take one atom of the surface into the gas, alone or with ligands from within 5 Å. PET-MAD-S ranked up to 12 unlike atoms that have enough within that reach, mostly with only their own and the nearest others, and DFT relaxed what the easiest of those left behind. That had no further search, so each value is an upper bound on its reaction's energy in this cell. A lone atom was taken from a modified site. Bonds and moves are net changes, since a like atom can drop into the hole. Only these products were tried.", "from_the_starting_surface": [{"leaves_as": "S(g)", "its_unpaired_electrons_in_r²SCAN+rVV10": 2, "energy_eV": {"r²SCAN+rVV10": 6.11, "RPBE": 5.17, "rev-vdW-DF2": 6.06, "HSE06": 5.93}, "methods_on_the_sign": "they agree", "bonds_cut": {"Mo–S": 3}, "atoms_tried": 1, "largest_move_of_the_rest_Å": 0.07}], "gave_no_value": ["MoCl₅"]}, "the_modified_layer": {"about": "All in r²SCAN+rVV10, as means over each group. For the surface's own atoms, two numbers are the values before and after the modification. Bonds are judged by distance. A back bond joins two of the starting surface's atoms, other than H and terminal groups, and counts as broken once it's 25% longer or another atom has gone into it. ICOHP (more negative for a stronger covalent bond, and not a bond energy) and the bond order ICOBI come from our DFT code's own, still provisional projection, and compare only between bonds of the same elements. Bader's charges are left out where their basins are in doubt. Löwdin's depend on the projection, and show only trends.", "added_atoms": [{"atoms": "7 Cl, bonded to 1 Mo", "height_over_those_Å": 0.71, "Bader_charge_e": -0.44, "Löwdin_charge_e": -0.22, "Cl–Mo": {"length_Å": 2.298, "range_Å": [2.26, 2.41], "ICOHP_eV": -4.41, "ICOBI": 0.87}}, {"atoms": "2 Cl, bonded to 2 Mo", "height_over_those_Å": 1.65, "Bader_charge_e": -0.5, "Löwdin_charge_e": -0.16, "Cl–Mo": {"length_Å": 2.433, "ICOHP_eV": -2.94, "ICOBI": 0.47}}, {"atoms": "2 Cl, bonded to 1 S", "height_over_those_Å": 1.98, "Bader_charge_e": -0.22, "Löwdin_charge_e": -0.08, "Cl–S": {"length_Å": 2.058, "ICOHP_eV": -5.51, "ICOBI": 0.81}}, {"atoms": "1 Cl, bonded to 2 Mo, with at least one of those over 0.6 Å above it", "height_over_those_Å": -1.43, "Bader_charge_e": -0.52, "Löwdin_charge_e": -0.26, "Cl–Mo": {"length_Å": 2.537, "range_Å": [2.42, 2.65], "ICOHP_eV": -2.47, "ICOBI": 0.42}}], "lowest_and_highest_added_atom_over_the_starting_top_Å": [0.03, 6.64], "mean_distance_to_the_nearest_like_added_atom_Å": {"Cl": 3.33}, "the_surface's_atoms": [{"atoms": "4 Mo, bonded to 1 Cl of the added atoms", "rise_Å": -0.05, "Bader_charge_e": [1.33, 1.42], "change_of_Löwdin_charge_e": 0.09, "size_of_the_Hirshfeld_moment_μB": [0, 0.35], "back_bonds_an_atom": {"before": 6.0, "kept": 5.0, "broken": 1.0}, "kept_back_bonds": {"to": "S", "length_Å": [2.403, 2.39], "ICOHP_eV": [-3.46, -3.65], "ICOBI": [0.652, 0.708]}}, {"atoms": "1 lifted Mo, bonded to 4 Cl of the added atoms", "rise_Å": 6.07, "Bader_charge_e": [1.33, 2.02], "change_of_Löwdin_charge_e": 0.56, "back_bonds_an_atom": {"before": 6.0, "kept": 1.0, "broken": 5.0}, "kept_back_bonds": {"to": "S", "length_Å": [2.404, 2.083], "ICOHP_eV": [-3.46, -7.82], "ICOBI": [0.652, 2.105]}}, {"atoms": "1 lifted Mo, bonded to 5 Cl of the added atoms", "rise_Å": 5.15, "Bader_charge_e": [1.33, 1.95], "change_of_Löwdin_charge_e": 0.56, "size_of_the_Hirshfeld_moment_μB": [0, 1.18], "back_bonds_an_atom": {"before": 6.0, "kept": 1.0, "broken": 5.0}, "kept_back_bonds": {"to": "S", "length_Å": [2.403, 2.411], "ICOHP_eV": [-3.46, -3.66], "ICOBI": [0.653, 0.766]}}, {"atoms": "2 S, bonded to 1 Cl of the added atoms", "rise_Å": -0.21, "Bader_charge_e": [-0.66, -0.15], "change_of_Löwdin_charge_e": 0.31, "back_bonds_an_atom": {"before": 3.0, "kept": 2.0, "broken": 1.0}, "kept_back_bonds": {"to": "Mo", "length_Å": [2.403, 2.386], "ICOHP_eV": [-3.46, -3.53], "ICOBI": [0.652, 0.617]}}], "broken_back_bonds_in_the_cell": 14, "the_cell's_net_and_summed_absolute_moments_μB": {"after": [6.0, 6.4]}}, "levels_eV": {"about": "The edges are the highest filled and lowest empty levels on the mesh, from the vacuum over the top face.", "edges": {"r²SCAN+rVV10": {"before": {"whole_slab": [-6.16, -4.4]}, "after": {"whole_slab": [-6.19, -6.04]}}, "HSE06": {"before": {"whole_slab": [-6.38, -4.23]}, "after": {"whole_slab": [-6.53, -5.98]}}}, "rise_of_the_vacuum_level_over_the_held_atoms'_potential": {"r²SCAN+rVV10": 0.39, "RPBE": 0.43, "rev-vdW-DF2": 0.34, "HSE06": 0.48}}, "other_structures": {"others_that_r²SCAN+rVV10_relaxed_to_within_0.01_to_0.2_eV_a_cell": 2, "some_with_other_sites_or_bonds (which needn't be the next lowest)": [{"r²SCAN+rVV10_energy_above_this_one_eV_a_cell": 0.06, "added_atoms": "4 Cl bonded to 1 Mo; 4 Cl bonded to 1 Mo, with at least one of those over 0.6 Å above it; 2 Cl bonded to 1 S; 2 Cl bonded to 2 Mo. Broken bonds of the surface's own: 14. New ones: 2."}, {"r²SCAN+rVV10_energy_above_this_one_eV_a_cell": 0.24, "added_atoms": "8 Cl bonded to 1 Mo; 2 Cl bonded to 1 Mo, with at least one of those over 0.6 Å above it; 2 Cl bonded to 2 Mo. Broken bonds of the surface's own: 14. New ones: 4."}, {"r²SCAN+rVV10_energy_above_this_one_eV_a_cell": 0.26, "added_atoms": "7 Cl bonded to 1 Mo; 2 Cl bonded to 1 Mo, with at least one of those over 0.6 Å above it; 2 Cl bonded to 2 Mo; 1 Cl bonded to 1 S. Broken bonds of the surface's own: 14. New ones: 3."}]}, "structure": {"about": "Relaxed in r²SCAN+rVV10, in Cartesian Å, and without its 0 deepest atoms.", "cell": [[12.693, 0.0, 0.0], [-6.346, 10.992, 0.0], [0.0, 0.0, 23.0]], "added": ["Cl 8.96 4.12 11.77", "Cl 8.92 0.70 10.74", "Cl 2.42 8.53 9.97", "Cl -1.39 2.86 9.95", "Cl 6.83 3.04 9.58", "Cl 4.90 10.64 8.54", "Cl 0.44 10.87 8.24", "Cl 9.19 1.85 7.75", "Cl 3.61 3.45 6.92", "Cl -0.31 3.51 6.87", "Cl 11.12 1.00 5.18", "Cl 1.59 6.47 5.16"], "others": ["Mo 9.09 3.36 9.64", "Mo 2.63 10.39 8.72", "S 9.27 5.08 8.47", "S 2.70 8.71 6.99", "S 6.35 3.67 5.12", "S 4.76 0.92 5.12", "S -3.16 9.16 5.12", "S 7.94 6.41 5.12", "S 0.01 9.17 5.12", "S 6.40 9.15 5.10", "S 9.53 3.68 5.10", "S -1.57 6.41 5.10", "S 3.24 9.24 5.09", "S 1.57 0.93 5.07", "S 4.75 6.45 5.07", "S 7.94 0.91 5.07", "S 3.10 3.73 4.95", "S 0.13 3.77 4.88", "Mo -1.58 10.08 3.57", "Mo 7.93 4.58 3.57", "Mo -3.16 7.33 3.56", "Mo 6.34 1.84 3.56", "Mo -4.77 10.04 3.56", "Mo 6.38 7.37 3.55", "Mo 0.01 7.36 3.54", "Mo 1.56 10.07 3.54", "Mo 9.53 1.86 3.53", "Mo 4.81 4.58 3.53", "Mo 3.20 1.80 3.53", "Mo -1.63 4.59 3.52", "Mo 3.15 7.36 3.50", "Mo -0.03 1.81 3.50", "S 7.93 6.41 2.01", "S 7.93 0.92 2.01", "S 6.35 3.67 2.01", "S 4.76 6.41 2.01", "S 9.52 3.67 2.01", "S -1.59 6.41 2.01", "S 0.00 9.16 2.01", "S 3.17 9.16 2.01", "S 1.59 6.41 2.01", "S -3.17 9.16 2.01", "S 6.35 9.16 2.01", "S 3.17 3.67 2.01", "S 4.76 0.92 2.01", "S 11.10 0.92 2.01", "S 0.00 3.67 2.01", "S 1.59 0.92 2.00"]}, "run_times": ["r²SCAN+rVV10 relaxation of the starting surface in our DFT code, with other functionals' single points (48 atoms): 445 s on 16 vCPUs (AMD EPYC).", "r²SCAN+rVV10 relaxations of a gas in our DFT code, with other functionals' single points, 7 runs (1 to 3 atoms): 29 to 640 s each on 8 vCPUs (AMD EPYC, AMD EPYC 9755).", "relaxations with the treatment undone, on the learned potential PET-MAD-S (1.6): 28 s on 16 vCPUs (AMD EPYC 9755).", "r²SCAN+rVV10 relaxations of the surfaces that products leave behind, in our DFT code, with other functionals' single points, 3 runs (47 to 57 atoms): 593 to 12,747 s each on 16 vCPUs (AMD EPYC, AMD EPYC 9755).", "HSE06 single points in our DFT code, from r²SCAN+rVV10's states, 2 runs (47 to 60 atoms): 60 to 165 s each on one H100.", "basin hopping on the learned potentials PET-MAD-XS and PET-MAD-S (1.6), 6 runs (60 atoms): 855 to 2,705 s each on 16 vCPUs (AMD EPYC, Intel Xeon).", "random changes to structures, with no calculation, 3 runs: 3 to 4 s each on 4 vCPUs (AMD EPYC, AMD EPYC 9755).", "relaxations with a learned potential, and not DFT, 6 runs (60 atoms): 1 to 33 s each on one shared H100.", "r²SCAN+rVV10 relaxations of a coverage's candidates in our DFT code, with other functionals' single points, 3 runs (60 atoms): 9,275 to 18,385 s each on 16 vCPUs (AMD EPYC, AMD EPYC 9755).", "a look for atoms to remove, on the learned potential PET-MAD-S (1.6): 91 s on 16 vCPUs (AMD EPYC 9755)."]}